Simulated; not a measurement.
{"formula": "TaNb2Ru3", "space_group": "Pmma", "property": "orbital make-up of the electronic states", "method": {"name": "r²SCAN, with Löwdin's projections of the states", "program": "our DFT code", "known_error": "In our tests on 61 crystals, our DFT code and VASP agreed within 0.05 eV on a centre and 1 point on a share nine times in ten, but another choice of orbitals often changes a share by 10 to 60% of itself, and typically moves a centre by 0.1 eV, or by 0.3 for an early metal's d and 0.7 for a metal's p."}, "notes": ["Our DFT code projects the states on free atoms' orbitals, made orthogonal by Löwdin's method, and our own script averages over energy, so counts and shares are approximate.", "A shell's centre is the mean energy of the middle 80% of its filled states, over all its element's atoms, and its marks are the means around their 10% and 90% points. Its count includes its share of the bonds, so a formally empty shell has one too.", "Energies are from the Fermi level, and states are counted down to −12 eV, or −17 for Ta 5d and Nb 4d. A shell may have gaps between its marks, so its centre is a mean and needn't be a level. Weight in a distant band can pull a mark far out, and the centre too.", "Densities of states are of both spins, and are converged to about 5%, except beside narrow peaks and in dips. Those at the Fermi level are averaged over about 0.1 eV, so beside a steep edge they take in its tail.", "The rest of the states lies in shells that aren't named, such as most elements' outer s, or in no orbital, as between the atoms. Most metals' empty p shells aren't projected on, so their neighbours' counts and shares take in part of that weight.", "These states are calculated without spin–orbit coupling, which would split Ta 5d."], "caution": "The crystal's structure or ground state is in some doubt; see the notes after the results.", "values": {"filled_shells": {"Ta 5d": {"electrons_per_atom": 3.7, "centre_eV": -3.55, "lower_mark_eV": -5.2, "upper_mark_eV": -1.3}, "Nb 4d": {"electrons_per_atom": 4.1, "centre_eV": -2.79, "lower_mark_eV": -4.9, "upper_mark_eV": -0.5}, "Ru 4d": {"electrons_per_atom": 7.3, "centre_eV": -3.05, "lower_mark_eV": -4.8, "upper_mark_eV": -1.2}}, "states_at_the_fermi_level_per_eV_per_atom": 0.34, "mean_states_per_eV_per_atom_in_ranges_from_the_fermi_level": {"−1.5 to 0 eV": 0.7, "−0.3 to 0 eV": 0.5, "0 to 0.3 eV": 0.37, "0 to 1.5 eV": 0.96}, "shares_at_the_fermi_level_percent": {"Nb 4d": 44, "Ru 4d": 32, "Ta 5d": 7, "the rest": 17}, "states_at_the_fermi_level_per_eV_per_atom_of_its_element": {"Ta 5d": 0.14, "Nb 4d": 0.45, "Ru 4d": 0.22}}, "structure": {"cell": {"a": 13.656, "b": 3.065, "c": 4.527}, "sites": [["Ta", "2e", 0.25, 0, 0.1813], ["Nb", "4i", 0.0754, 0, 0.6914], ["Ru", "2f", 0.25, 0.5, 0.6775], ["Ru", "4j", 0.0945, 0.5, 0.1824]], "relaxed_in": "r²SCAN", "starting_structure": "a calculated one from the Open Quantum Materials Database"}, "ground_state": {"method": "r²SCAN", "program": "our DFT code", "energy_above_hull_meV_per_atom": 5, "magnetic_order": "antiferromagnetic"}, "notes_on_the_results": {"notes": ["Within 1.5 eV of the Fermi level the density of states, per eV and atom and averaged over about 0.1 eV, is highest (1.51) at the upper end of that range. Within 1.5 eV of the Fermi level it is lowest (0.33) at +0.10 eV.", "The remaining notes are on the crystal's structure and ground state.", "DFT often gives a metal weak moments that the real one lacks, so this one's may not be real."]}, "run_times": {"this_property": ["Our DFT code, r²SCAN single point with density of states (24 atoms, 144 k-points, 840-point k-mesh for the density of states, spin-polarised): 2.5 min on 16 vCPUs (AMD EPYC)."]}}